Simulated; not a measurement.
{"formula": "RbRa2Ni2F9", "space_group": "R3m", "property": "lattice thermal conductivity", "of": {"temperature_K": 300}, "method": {"name": "the phonons' Boltzmann equation with three-phonon, four-phonon and isotope scattering but none by spins, and wave-like tunnelling between branches, on forces from r²SCAN+U", "program": "The DFT code, phono3py 4.13 and FourPhonon 1.3, with our own scripts for the force constants"}, "notes": ["The crystal is taken as perfectly ordered, and any mixing of its elements on one kind of site, as in a solid solution, would usually lower the conductivity, and greatly if their masses differ widely.", "The conductivity is a mean over directions, for the perfect lattice as it is at 0 K, whether or not that survives to this temperature.", "The force constants were fitted to the forces in 100 randomly displaced supercells, with Born charges found by perturbation theory with PBEsol+U, on the crystal as relaxed in that, with a U of 6.2 eV on Ni.", "The forces are those of the ferrimagnetic state that was calculated, at 0 K. Heat that the spins carry is left out, and so is their scattering of phonons. That scattering would lower the lattice's part, above all where the spins are disordered. In our test at 300 K, MnF₂, MnO and MnTe, and NiO and Fe₂O₃ with a U, came out at 0.7 to 1.4 times their measured conductivities, but Cr₂O₃ at 3.4 times.", "The strongest bonds set the cubic forces' share, which says little of a loosely held atom.", "The carriers' medians are weighted by the heat that each mode carries, and that of the free path needn't be the product of the other two. These medians follow whichever modes still carry the heat, so more scattering can raise them.", "Branches are counted from the lowest at each wavevector.", "The phonons' mesh has 729 wavevectors, and a listed mode's share of the heat is that of all its equivalent wavevectors together. The modes nearest Γ also stand for the longer waves that the mesh misses, so their shares, and those of the lowest frequencies, depend on the mesh.", "Tunnelling between branches is in the conductivity, and is left out of the shares of the heat and of the medians.", "An element's sites are numbered in the order in which the structure lists them.", "The heat capacity and the diffusivity too are the vibrations' alone.", "Ra is taken as one isotope, and the defects that radioactive decay leaves in a real crystal, which lower its conductivity, are left out.", "Wavevectors q are in the reciprocal axes of the conventional cell.", "The vibrations are calculated without spin–orbit coupling, which can shift them with such heavy atoms.", "The remaining notes are on the crystal's structure and ground state.", "Nearly all the compounds of Ra from which the hull is built are copies of like elements' compounds, so a missing competing phase is likelier than usual.", "In our tests on five chlorides and bromides, the gap in r²SCAN with a U was up to 1.5 eV too narrow. We have tested no fluoride, whose gap may be several eV too narrow.", "r²SCAN+U can choose the wrong magnetic order, or give one to a crystal that really has none."], "caution": "Some of these results are doubtful; see the notes after them.", "values": {"conductivity_W_per_m_K": 1.3, "conductivity_by_axis_W_per_m_K": {"a": 1.4, "b": 1.4, "c": 1.1}, "isotopically_pure_conductivity_W_per_m_K": 1.3, "conductivity_in_100_nm_grains_W_per_m_K": 1.1, "conductivity_by_axis_within_one_100_nm_grain_W_per_m_K": {"a": 1.2, "b": 1.2, "c": 0.9}, "frequency_below_which_heat_is_carried_in_100_nm_grains_cm-1": {"50%": 42, "90%": 195}, "percent_of_heat_by_the_lowest_three_branches_in_100_nm_grains": 72, "lattice_thermal_diffusivity_mm2_per_s": 0.54, "isochoric_heat_capacity_MJ_per_m3_K": 2.46, "heat_carriers": {"median_free_path_nm": 18, "median_speed_km_per_s": 2.0, "median_lifetime_ps": 7.7, "percent_of_heat_capacity_that_carries_half_the_heat": 0.5}, "frequency_below_which_heat_is_carried_cm-1": {"50%": 36, "90%": 155}, "percent_of_heat_by_frequency_cm-1": {"0 to 25": 24, "25 to 50": 45, "50 to 75": 12, "75 to 100": 2, "100 to 125": 3, "125 to 150": 3, "150 to 175": 2, "175 to 200": 1, "200 to 225": 2, "225 to 250": 1, "over 250": 5}, "percent_of_heat_by_branch": {"1": 25, "2": 27, "3": 26, "4": 2, "5": 2, "6": 1, "7 to 42": 18}, "modes_that_carry_the_most_heat": [{"branch": 3, "at": "q = (1/9, 0, 0)", "equivalent_wavevectors": 6, "frequency_cm-1": 31, "speed_km_per_s": 4.0, "lifetime_ps": 13, "percent_of_heat": 6.3}, {"branch": 1, "at": "q = (1/9, 0, 0)", "equivalent_wavevectors": 6, "frequency_cm-1": 16, "speed_km_per_s": 2.3, "lifetime_ps": 30, "percent_of_heat": 4.6}, {"branch": 2, "at": "q = (1/9, 0, 0)", "equivalent_wavevectors": 6, "frequency_cm-1": 17, "speed_km_per_s": 2.2, "lifetime_ps": 28, "percent_of_heat": 4.2}, {"branch": 3, "at": "q = (0, 1/9, 1/3)", "equivalent_wavevectors": 6, "frequency_cm-1": 37, "speed_km_per_s": 3.9, "lifetime_ps": 11, "percent_of_heat": 4.0}, {"branch": 3, "at": "q = (1/9, 0, 1/3)", "equivalent_wavevectors": 6, "frequency_cm-1": 36, "speed_km_per_s": 3.8, "lifetime_ps": 10, "percent_of_heat": 3.5}, {"branch": 3, "at": "q = (0, 0, 1/3)", "equivalent_wavevectors": 2, "frequency_cm-1": 19, "speed_km_per_s": 3.7, "lifetime_ps": 32, "percent_of_heat": 3.1}, {"branch": 2, "at": "q = (1/9, 0, 1/3)", "equivalent_wavevectors": 6, "frequency_cm-1": 21, "speed_km_per_s": 2.3, "lifetime_ps": 20, "percent_of_heat": 2.4}, {"branch": 1, "at": "q = (1/9, 0, 1/3)", "equivalent_wavevectors": 6, "frequency_cm-1": 19, "speed_km_per_s": 2.1, "lifetime_ps": 22, "percent_of_heat": 2.4}], "heat_capacity_weighted_anharmonic_linewidth_percent_of_frequency": 4.3, "cubic_forces_at_classical_thermal_displacements_percent_of_harmonic": 23, "four_phonon_percent_of_heat_carrying_phonons_scattering": 10, "tunnelling_percent_of_conductivity": 20}, "structure": {"cell": {"a": 5.854, "c": 21.418}, "sites": [["Rb", "3a", 0, 0, 0], ["Ra", "3a", 0, 0, 0.2149], ["Ra", "3a", 0, 0, 0.4207], ["Ni", "3a", 0, 0, 0.6057], ["Ni", "3a", 0, 0, 0.8244], ["F", "9b", 0.1633, 0.8367, 0.5456], ["F", "9b", 0.1661, 0.8339, 0.3183], ["F", "9b", 0.1655, 0.8345, 0.7771]], "relaxed_in": "r²SCAN+U (U = 2.4 eV on Ni)", "starting_structure": "a guess, made by putting other elements into another crystal's structure, with its cell estimated from like compounds, by learned potentials and a fit to DFT's volumes"}, "ground_state": {"method": "r²SCAN+U", "program": "dft", "energy_above_hull_meV_per_atom": 0, "magnetic_order": "ferrimagnetic"}, "notes_on_the_results": {"notes": ["The conductivity would be 9% higher without four-phonon scattering, and 1% lower in the relaxation-time approximation.", "Our own correction for the longest sound waves, which phono3py's mesh samples poorly, gives 12% of the conductivity.", "The grains' walls are taken to scatter every phonon. The conductivity in grains includes 0.27 W/(m K) of tunnelling, which was calculated again with the walls' scattering added to the modes' widths. The values by axis within one grain include tunnelling.", "Tunnelling isn't calculated again for the mean values without four-phonon scattering and with one isotope of each element, but is held at 0.27 W/(m K).", "By the fitted force constants, the lowest optical mode at Γ is 70 cm⁻¹, moving the atoms mostly perpendicular to c, with 92% of its kinetic energy on Ra (61% on Ra2 and 31% on Ra1); and the lowest mode of the waves that double the cell, at q = (0, 0, 3/2), is 43 cm⁻¹, moving the atoms mostly perpendicular to c, with 63% of its kinetic energy on Ra (54% on Ra1), 21% on F (11% on F1) and 14% on Ni. A mode can be low because its atoms are heavy, so these shares needn't show which atom is held most loosely.", "At 300 K its phonons are strongly damped. Heat then also shifts their frequencies, which is left out, and can change the value by a third or more.", "A separate calculation of its harmonic spectrum, by frozen waves, found no imaginary mode at its own wavevectors.", "The remaining notes are on the crystal's structure and ground state.", "Its opposed Ni moments are equal, as in an antiferromagnet, and it counts as ferrimagnetic only because no symmetry relates their sites."], "on_the_method": {"known_error": "In our test of r²SCAN near 300 K on 7 crystals with such strongly damped phonons, it was typically a factor of 1.4 from the measured value, and mostly too low. None of those was a metal or a magnet, or held hydrogen."}}, "run_times": {"this_property": ["Drawing of randomly displaced supercells: 1 s on 4 vCPUs (AMD EPYC).", "r²SCAN+U single point, 104 runs (spin-polarised): from 30 s (42 atoms, 2×2×2 k-mesh) to 7.3 min (70 atoms, 6 k-points) on 16 vCPUs, summing to 3.0 h.", "PBEsol+U single point, 2 runs (14 atoms, spin-polarised): 28 s (196 k-points) and 31 s (50 k-points) on 4 vCPUs.", "PBEsol+U relaxation (14 atoms, 50 k-points, spin-polarised, 8 steps): 63 s on 4 vCPUs (AMD EPYC).", "PBEsol+U single point with band energies (14 atoms, 196 k-points, bands at 49 k-points, spin-polarised): 51 s on 16 vCPUs (Intel Xeon).", "PBEsol+U single point with band energies, 2 runs (14 atoms, 196 k-points, spin-polarised): 35 s (bands at 11 k-points) and 2.2 min (bands at 28 k-points) on 4 vCPUs.", "PBEsol+U DFPT permittivity and Born charges with their ground state (14 atoms, 50 k-points, 72-point k-mesh for the field's response in a reduced basis, spin-polarised): 96 s on 16 vCPUs (AMD EPYC).", "phono3py and FourPhonon, phonon Boltzmann transport with three-phonon scattering and randomly sampled four-phonon processes, after a fit of force constants to given forces (14 atoms, 729 three-phonon q-points): 5.4 min on 16 vCPUs (AMD EPYC).", "Together these used 50 vCPU-hours."]}}